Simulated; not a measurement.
{"formula": "FeSn2", "space_group": "Fddd", "property": "magnetic moments under pressure", "method": {"name": "r²SCAN, from cells of slightly less and more volume with the shape and atoms relaxed, at 0 K", "program": "dft", "known_error": "In our tests of r²SCAN on three strongly magnetic metals, the net moment's fall with pressure was within 12% of the measured one in two of them, but three times too small in YFe₂, and in 29 crystals whose d ln m/d ln V was 1 or more, another meta-GGA found no magnetic order in half, and typically differed by a factor of two in the rest."}, "notes": ["The values leave out spin–orbit coupling.", "The remaining notes are on the crystal's structure and ground state.", "r²SCAN puts the magnetic metals Cr, Fe and Co too low in energy beside many of their compounds, so one that has been made can seem unstable, most of all where that element is among its competing phases. r²SCAN puts grey tin, the reference for Sn, about 0.1 eV per atom too far below white tin, the metal (against the real difference in Mehl et al., arXiv:2010.07168). So a metal's formation energy can be about 0.1 eV too high for each Sn atom, as our fit to measured intermetallics also finds, with a wide scatter. That changes its energy above the hull only where elemental Sn is a competing phase.", "r²SCAN can give a metal moments that are too large, or that the real one lacks, and can choose the wrong order."], "caution": "The crystal's structure or ground state is in some doubt; see the notes after the results.", "structure": {"origin_choice": 2, "cell": {"a": 5.414, "b": 9.308, "c": 18.752}, "sites": [["Fe", "16g", 0.125, 0.125, 0.2511], ["Sn", "16f", 0.125, 0.2909, 0.125], ["Sn", "16g", 0.125, 0.125, 0.5443]], "relaxed_in": "r²SCAN", "starting_structure": "a calculated one from the Alexandria database"}, "values": {"log_moment_slope_with_log_volume": 0.89, "hydrostatic_bulk_modulus_GPa": 76.5}, "ground_state": {"method": "r²SCAN", "program": "dft", "energy_above_hull_meV_per_atom": 159, "magnetic_order": "ferromagnetic"}, "notes_on_the_results": {"notes": ["With 2% less and more volume (steps of 0.02 in ln V), and the shape and atoms relaxed, in the same magnetic order, the pressure changes by +1.61 and −1.45 GPa, which is a bulk modulus of 76.5 GPa. Each 1% of volume changes a by 0.38%, b by 0.35% and c by 0.27%.", "The integral of the spin density's size, which is 1.03 μB per atom, changes by −1.83% when squeezed and by +1.73% when stretched, so d ln m/d ln V is 0.89. The net moment changes by −0.043 and +0.043 μB per formula unit.", "The remaining notes are on the crystal's structure and ground state.", "Another structure of this formula, a measured one (COD 8102963) in space group I4/mcm, lies 34 meV per atom below the crystal."]}, "run_times": {"this_property": ["r²SCAN relaxation in a fixed cell, 8 runs (12 atoms, 384 k-points, spin-polarised): from 14 s (1 step) to 70 s (3 steps) on 16 vCPUs, summing to 6.2 min."]}}